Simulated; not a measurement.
{"formula": "Ag5S2F", "space_group": "Cm", "property": "Bader charges", "method": {"name": "r²SCAN, with Bader's analysis of the density", "program": "our DFT code", "known_error": "In our tests on over 100 crystals, our DFT code's and VASP's mean charges of an element differed by 0.01 e in the median, and by about 0.3 e at most, in perchlorates, where our DFT code's match a calculation with all the electrons."}, "notes": ["Sites are numbered by element in the order of the structure's list, and are given only where an element's atoms differ by 0.05 e or more.", "A Bader charge is not an oxidation state: in a salt it's usually smaller, and in an alloy it also counts how the atoms share the space.", "Our own script averages the atoms' charges, and gives any maximum of the density on a bond between two like atoms of a non-metal or metalloid to those atoms.", "Electrons between the atoms, as in an electride, count as an atom's unless the density has a maximum there.", "The remaining notes are on the crystal's structure and ground state.", "r²SCAN puts Cu's and Ag's filled d levels too high, so such a compound's gap is typically 0.6 to 1.1 eV too narrow, and can close."], "values": {"mean_charges_e": {"Ag": 0.43, "S": -0.69, "F": -0.77}, "charges_of_unlike_sites_e": {"Ag1": 0.52, "Ag2": 0.32, "Ag3": 0.47, "Ag4": 0.41}, "mean_basin_volumes_Å3": {"Ag": 17.9, "S": 20.3, "F": 12.6}}, "structure": {"cell": {"a": 8.487, "b": 8.921, "c": 3.942, "beta": 107.25}, "sites": [["Ag", "2a", 0, 0, 0], ["Ag", "2a", 0.2872, 0, 0.6087], ["Ag", "2a", 0.6371, 0, 0.8127], ["Ag", "4b", 0.441, 0.2104, 0.2482], ["S", "4b", 0.1516, 0.2246, 0.8354], ["F", "2a", 0.8361, 0, 0.3903]], "relaxed_in": "r²SCAN", "starting_structure": "a calculated one from the Alexandria database"}, "ground_state": {"method": "r²SCAN", "program": "our DFT code", "energy_above_hull_meV_per_atom": 46, "magnetic_order": "none"}, "run_times": {"this_property": ["Our DFT code, r²SCAN single point with Bader charges (8 atoms, 660 k-points): 20 s on 16 vCPUs (AMD EPYC)."]}}